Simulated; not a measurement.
{"what": "Modifying a surface, as before an etch: added S, on bare W(110)", "coverage": "9 S atoms in the cell, which is 10.6 per nm², or 3/4 for each (1×1) cell of the unreconstructed face", "series": "The coverage changes, through 1, 3, 4, 6, 9 and 12 in the cell.", "method": "Plane-wave PAW DFT in our DFT code, with a smooth cutoff centred on 570 eV, a shifted 4×4 mesh, a dipole correction, and Gaussian smearing of 0.2 eV, extrapolated to zero. Slabs and gases were relaxed in r²SCAN+rVV10. RPBE and rev-vdW-DF2 are single points on the r²SCAN+rVV10 structures and lattice, and of those only rev-vdW-DF2 has dispersion. The cell keeps the untreated lattice, so a modified layer can be strained. Energies have no zero-point, thermal or spin–orbit terms, and none is a barrier. Each slab's energy had a search for lower electronic states, spin-polarised ones included. Each gas is the lowest of a few shapes, in each functional's own lowest spin, which needn't be the measured ground state.", "starting_surface": "W₆₀, over 84.8 Å². The slab was cut from the bulk crystal, with 5 atomic layers. The lowest 2 are held at the bulk's places.", "search": "Basin hopping with short anneals, on the learned potentials PET-MAD-XS and PET-MAD-S (1.6), which have no spin, tried 12,125 structures, with the added atoms on the surface, in its bonds and beneath it. The lowest structures at a lower coverage (repeated at other sites) and with other added elements were also tried here, first on a learned potential. The surface's own atoms could move, but none was added or lost. A structure didn't count if a molecule had come off, if two like added atoms had bonded, if one lay among the held atoms, or if it stood over 6 Å above the starting top. DFT calculated 16 of them and relaxed 3, with PET-MAD-S choosing the optimiser's steps. DFT ranked them without spin, apart from the few that had a search for lower states. The lowest in this cell needn't be the real surface's form, nor one that it can reach.", "known_errors": "This kind's check against measurements passed for structures, and missed for energies and levels. In r²SCAN+rVV10, 25 bond lengths of adatoms on metals, Si and Ge were off by a mean 1.3% (0.03 Å), and the commonest site was right in all 30 layers, though for I on Ni(100) the lowest structure was a rebuilt one, and not the measured overlayer. It overbound H, O, Cl and I on metals by a mean 12% of the bond to the free atom (0.41 eV in 14 cases, against a mark of 8%), and by 28% in the four with a halogen. On those 14, rev-vdW-DF2 erred by 12% and RPBE by 5%. They take the lowest calculated coverage, which can be below the measured one. In r²SCAN+rVV10, eight changes of a work function, ionisation energy or electron affinity were off by a mean 38% (0.51 eV, against a mark of 25%), and 11 of 12 measured signs were right. The largest error was 87% (2.6 eV), for O on diamond, where the search found a rebuilt layer that the real surface needn't have. Against nine measured enthalpies of reactions among main-group gases, the bare electronic energies were off by a mean 2% (0.16 eV) in r²SCAN+rVV10, 8% in RPBE, 5% in rev-vdW-DF2 and 2% in HSE06. Against four of tungsten's fluorides, which also lack spin–orbit coupling, r²SCAN+rVV10 overbound by a mean 7% (0.9 eV). Removal energies haven't been checked against measurements, and aren't etch rates. They can jump by several eV between coverages, with how well the hole heals. Of about 1,600 whose remaining atoms another calculation also reached, a fifth were over 10% lower with the rest in its lowest known form. RPBE's removal energies can be far below the others'. In one test each on Si, TiN and HfO₂, relaxing the slabs in RPBE at its own volume raised them by 1, 5 and 19% (up to 0.65 eV), which closed under a fifth of that difference. A second search, twice as hard and from another seed, ended over 0.05 eV a cell above or below the first in 3 of 78 plain overlayers, and in 33 of 76 rebuilt layers. Those 33 differed by a median 3% of the mean reaction energy (0.04 eV), and four by over 10%. On the same structures and one k-point, VASP differed from our DFT code by a mean 0.7% in both 173 reaction energies (0.01 eV) and 100 removal energies (0.03 eV).", "lowest_structure_in_r²SCAN+rVV10": "The added atoms lie on the surface, and break none of its back bonds.", "reaction_energies_eV (negative is downhill)": [{"reaction": "1/2 S₂(g) → S(surface)", "mean_from_the_starting_surface": {"r²SCAN+rVV10": -3.34, "RPBE": -2.59, "rev-vdW-DF2": -3.18}, "methods_on_its_sign": "they agree", "mean_from_6_to_9_in_the_cell": {"r²SCAN+rVV10": -2.22, "RPBE": -1.44, "rev-vdW-DF2": -2.19}}, {"reaction": "S(g) → S(surface)", "mean_from_the_starting_surface": {"r²SCAN+rVV10": -5.76, "RPBE": -4.94, "rev-vdW-DF2": -5.64}, "methods_on_its_sign": "they agree"}, {"reaction": "H₂S(g) → S(surface) + H₂(g)", "mean_from_the_starting_surface": {"r²SCAN+rVV10": -2.52, "RPBE": -1.83, "rev-vdW-DF2": -2.41}, "methods_on_its_sign": "they agree"}], "taking_off_an_atom": {"about": "The energy to take one atom of the surface into the gas, alone or with ligands from within 5 Å. PET-MAD-S ranked up to 12 unlike atoms that have enough within that reach, mostly with only their own and the nearest others, and DFT relaxed what the easiest of those left behind. That had no further search, so each value is an upper bound on its reaction's energy in this cell. A lone atom was taken from a modified site. Bonds and moves are net changes, since a like atom can drop into the hole. Only these products were tried.", "from_this_surface": [{"leaves_as": "W(g)", "its_unpaired_electrons_in_r²SCAN+rVV10": 6, "energy_eV": {"r²SCAN+rVV10": 9.1, "RPBE": 8.06, "rev-vdW-DF2": 9.34}, "methods_on_the_sign": "they agree", "bonds_cut": {"W–W": 6, "W–S": 3}, "net_bonds_gained_by_the_rest": {"W–S": 3}, "atoms_tried": 7, "largest_move_of_the_rest_Å": 1.82, "with_the_rest_in_its_lowest_known_form": {"about": "Another calculation reached a lower structure of the remaining atoms, by taking WS₃ off the surface with added S (12 in the cell). Getting there from this one may take several hops, which weren't calculated.", "energy_eV": {"r²SCAN+rVV10": 8.94, "RPBE": 7.91, "rev-vdW-DF2": 9.2}}}], "from_the_starting_surface": [{"leaves_as": "W(g)", "its_unpaired_electrons_in_r²SCAN+rVV10": 6, "energy_eV": {"r²SCAN+rVV10": 10.45, "RPBE": 9.5, "rev-vdW-DF2": 10.59}, "methods_on_the_sign": "they agree", "bonds_cut": {"W–W": 6}, "atoms_tried": 1, "largest_move_of_the_rest_Å": 0.06}]}, "the_modified_layer": {"about": "All in r²SCAN+rVV10, as means over each group. For the surface's own atoms, two numbers are the values before and after the modification. Bonds are judged by distance. A back bond joins two of the starting surface's atoms, other than H and terminal groups, and counts as broken once it's 25% longer or another atom has gone into it. ICOHP (more negative for a stronger covalent bond, and not a bond energy) and the bond order ICOBI come from our DFT code's own, still provisional projection, and compare only between bonds of the same elements. Bader's charges are left out where their basins are in doubt. Löwdin's depend on the projection, and show only trends.", "added_atoms": [{"atoms": "4 S, bonded to 3 W", "height_over_those_Å": 1.71, "Bader_charge_e": -0.72, "Löwdin_charge_e": -0.14, "S–W": {"length_Å": 2.392, "range_Å": [2.34, 2.43], "ICOHP_eV": -3.56, "ICOBI": 0.59}}, {"atoms": "3 S, bonded to 3 W", "height_over_those_Å": 1.68, "Bader_charge_e": -0.7, "Löwdin_charge_e": -0.12, "S–W": {"length_Å": 2.385, "range_Å": [2.36, 2.42], "ICOHP_eV": -3.58, "ICOBI": 0.59}}, {"atoms": "2 S, bonded to 4 W", "height_over_those_Å": 1.66, "Bader_charge_e": -0.77, "Löwdin_charge_e": -0.18, "S–W": {"length_Å": 2.517, "range_Å": [2.39, 2.67], "ICOHP_eV": -2.74, "ICOBI": 0.43}}], "lowest_and_highest_added_atom_over_the_starting_top_Å": [1.69, 1.9], "mean_distance_to_the_nearest_like_added_atom_Å": {"S": 2.94}, "the_surface's_atoms": [{"atoms": "7 W, bonded to 2 S of the added atoms", "rise_Å": 0.01, "Bader_charge_e": [-0.07, 0.41], "change_of_Löwdin_charge_e": 0.14, "back_bonds_an_atom": {"before": 6.0, "kept": 6.0}, "kept_back_bonds": {"to": "W", "length_Å": [2.718, 2.702], "ICOHP_eV": [-2.6, -2.43], "ICOBI": [0.621, 0.518]}}, {"atoms": "5 W, bonded to 3 S of the added atoms", "rise_Å": 0.21, "Bader_charge_e": [-0.07, 0.66], "change_of_Löwdin_charge_e": 0.18, "back_bonds_an_atom": {"before": 6.0, "kept": 6.0, "new": {"W": 0.8}}, "kept_back_bonds": {"to": "W", "length_Å": [2.717, 2.818], "ICOHP_eV": [-2.6, -1.92], "ICOBI": [0.621, 0.414]}}], "broken_back_bonds_in_the_cell": 0}, "levels_eV": {"work_function_before_and_after": {"r²SCAN+rVV10": [4.93, 5.05], "RPBE": [4.64, 4.78], "rev-vdW-DF2": [5.0, 5.11]}, "its_change": {"r²SCAN+rVV10": 0.11, "RPBE": 0.14, "rev-vdW-DF2": 0.11}}, "other_structures": {"others_that_r²SCAN+rVV10_relaxed_to_within_0.01_to_0.2_eV_a_cell": 0}, "structure": {"about": "Relaxed in r²SCAN+rVV10, in Cartesian Å, and without its 36 deepest atoms.", "cell": [[10.485, 0.0, 0.0], [-3.813, 8.088, 0.0], [0.0, 0.0, 28.0]], "added": ["S 2.64 1.81 12.78", "S 0.09 3.55 12.75", "S 2.92 4.88 12.75", "S -0.16 0.54 12.70", "S 5.40 3.17 12.70", "S 7.84 1.90 12.67", "S 5.93 5.94 12.67", "S 1.51 7.96 12.57", "S -1.38 6.60 12.57"], "others": ["W 1.90 3.38 11.14", "W -0.88 2.09 11.07", "W 4.67 4.71 11.07", "W 1.55 0.54 11.07", "W 4.31 1.84 11.07", "W 7.07 3.30 10.95", "W 5.35 7.44 10.95", "W 6.84 0.63 10.88", "W 7.55 5.91 10.88", "W 2.37 6.17 10.87", "W -0.55 4.79 10.87", "W 0.05 7.32 10.79", "W 3.34 4.01 8.76", "W 0.51 2.67 8.76", "W 2.86 1.34 8.74", "W 5.72 2.68 8.73", "W -3.80 8.08 8.73", "W 0.97 5.36 8.71", "W 3.82 6.72 8.71", "W -1.89 4.02 8.71", "W 8.14 1.35 8.69", "W 6.17 5.36 8.69", "W 5.26 0.01 8.64", "W -1.45 6.73 8.64"]}, "run_times": ["r²SCAN+rVV10 relaxation of the starting surface in our DFT code, with other functionals' single points (60 atoms): 1,754 s on 16 vCPUs (AMD EPYC).", "r²SCAN+rVV10 relaxations of a gas in our DFT code, with other functionals' single points, 5 runs (1 to 3 atoms): 29 to 671 s each on 8 vCPUs (AMD EPYC).", "relaxations with the treatment undone, on the learned potential PET-MAD-S (1.6): 19 s on 32 vCPUs (Intel Xeon 6975P-C).", "r²SCAN+rVV10 relaxations of the surfaces that products leave behind, in our DFT code, with other functionals' single points, 2 runs (59 to 68 atoms): 633 to 1,160 s each on 32 vCPUs (AMD EPYC).", "basin hopping on the learned potentials PET-MAD-XS and PET-MAD-S (1.6), 2 runs (69 atoms): 948 to 1,008 s each on 16 vCPUs (AMD EPYC).", "r²SCAN+rVV10 relaxations of a coverage's candidates in our DFT code, with other functionals' single points (69 atoms): 3,331 s on 32 vCPUs (Intel Xeon).", "relaxations with a learned potential, and not DFT, 2 runs (69 atoms): 1 to 2 s each on one shared H100."]}